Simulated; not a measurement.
{"property": "capture of carriers at a defect's level", "host": "Hf₀.₅Zr₀.₅O₂ in hafnia's polar orthorhombic form, with Hf and Zr in alternate (001) planes", "formula": "HfZrO4", "space_group": "Pc", "defect": "F on a site of O next to Sc on a site of Hf", "symbol": "F_O–Sc_Hf", "level": "(-1/-2)", "lies_on": "site 2 of O's 4 kinds (2 Hf and 1 Zr at a mean 2.11 Å in the crystal)", "series": ["Capture at the levels of F_O–Sc_Hf in Hf₀.₅Zr₀.₅O₂ in hafnia's polar orthorhombic form, with Hf and Zr in alternate (001) planes", "Capture at the (-1/-2) level of F_O in Hf₀.₅Zr₀.₅O₂ in hafnia's polar orthorhombic form, with Hf and Zr in alternate (001) planes, alone and with a neighbouring defect", "Capture at the (-1/-2) level of Sc_Hf in Hf₀.₅Zr₀.₅O₂ in hafnia's polar orthorhombic form, with Hf and Zr in alternate (001) planes, alone and with a neighbouring defect"], "method": "Every value is calculated by DFT, and not measured, in our plane-wave PAW DFT code. Each is under its method's name: the screened hybrid HSE06; DD-r²SCAN, which is r²SCAN with a share of 1/ε∞ = 0.205 of unscreened exact exchange; the middle-range hybrid HISS; or plain r²SCAN, whose gap is too narrow. The cell has 144 sites, on r²SCAN's lattice, with one mean-value k-point and smooth cutoffs centred on 510 eV (HSE06 and HISS) and 570 eV (DD-r²SCAN and r²SCAN). Each charge's start came from a search of many sites, shapes and spins in r²SCAN and HSE06, on an earlier build. HSE06 relaxed those starts. To find two states that a downhill path joins, one charge's structure is then given the other charge and relaxed. Each method relaxed both states at those spins, and followed each along the line through the minima, with closed shells kept unpolarised. Lower electronic states were searched for at both minima's structures, and not at the other points. The points take a looser SCF tolerance than the default, which moved a test's energy by under 0.2 meV. Where the carrier leaves its orbital on the defect, the difference of the two curves is extended as a straight line. Levels have Kumagai and Oba's correction (Phys. Rev. B 89, 195205), and count from that method's own band edges. The ions beyond the cell are added, as a second vibration that a point charge displaces, to the relaxation energies, Huang–Rhys factors, light, barriers and cross-sections. Cross-sections follow Alkauskas, Yan and Van de Walle (Phys. Rev. B 90, 075202), on each method's anharmonic curves. All take HSE06's electron–phonon coupling with the bands within 26 meV of the edge, uncorrected for the cell's charge, and a point charge's Sommerfeld factor at HSE06's harmonic mean mass. That analysis is by our own code. There is no spin–orbit coupling, dispersion term, vibrational entropy or narrowing of the gap by vibrations.", "lab_check": {"result": "This kind missed most of the marks that were set before it was compared with measurements. Only its levels passed. The figures are HSE06's, mostly for Si, Ge and GaN, and no gate oxide or silicon nitride was checked.", "levels": "Passed in HSE06 and DD-r²SCAN, and missed in the other two. 55 of 57 were found, and missed by 0.13 eV on average (10% of the gap), and by up to 0.67. DD-r²SCAN's missed by 0.13, HISS's by 0.18 and r²SCAN's by 0.28. Differences within a host missed by 0.14 eV, which is 90% of their mean size, though those over 0.2 eV had the right sign in 93% of pairs. The only three in oxides (Ga₂O₃ and ZnO) were all about 0.4 eV too shallow (34 to 71% of their depth). HSE06's gaps of GaN and AlN are 8% too narrow, and the other hybrids' 5 to 16% too wide. Oxides' gaps may be further off.", "relaxation_energies": "Missed. 20 were too large by 0.17 eV on average (53% of the measured mean), as an offset and not a factor, and the other hybrids' were larger still. In GaN about 0.07 eV of that comes from how the measured ones are defined. Changes within a host were good to 28%, and those over 0.1 eV had the right sign in 96% of pairs. Ten phonon energies were 37% too low, largely as they leave out the ions beyond the cell.", "light": "Missed. All 16 energies were too low, by 0.45 eV on average (17%; DD-r²SCAN's missed by 12% and HISS's by 11%) and by up to 1.3 in ZnO, though changes over 0.2 eV within a host all had the right sign. Ten widths in GaN were within 11% on average, but their order was unreliable.", "cross_sections": "Missed badly. 30 of 44 got a value. The 16 that release under three times their relaxation energy were off by a median factor of 10, and by up to 10⁵. The other 14 were off by a median factor of about 6,000, and by up to 10¹⁰ or more, nearly all too low, as were all 7 at attractive centres.", "barriers": "Missed. The cross-sections' own had a value for only 11, which missed by 0.02 eV on average, or as much as their size. Of the 16 classical barriers on the curves, 8 were under 0.1 eV, and the rest were 0.12 to 2.3 eV. So a high barrier or a small cross-section here doesn't show that the real capture is slow."}, "known_error": "A random sample, of 69 levels of 25 defects, was repeated in HSE06 in a cell about twice as large, at one k-point. In gaps over 2 eV the levels moved by 0.3% of the gap on average, the relaxation energies by 1.5% of their mean and the barriers by 5% of theirs. In narrower gaps those were 1.3%, 7% and 27%, the last mostly in a few cases. Cross-sections typically moved under twofold, but at worst by over 10⁵ (in Ge). By the later, fuller set of those repeats, about one in nine distances between the minima, and one in seven Huang–Rhys factors, moved by 10% or more. Searching 26 crossings in all coordinates changed their barriers by about 20% of their mean, and lowered 5 by over 0.1 eV. In a small cell, VASP's HSE06 repeated 172 sums of the two relaxation energies to 0.3% of their mean in the wider gaps, and to 0.5% in the narrower. In one more it ended in another electronic state, and was 55% higher. A barrier that rests on an extended curve is rough. Searching 61 defects again, with three times the random moves, found a lower state at 7 of their 183 stable charges (4%).", "definitions": "Q is the mass-weighted distance along the straight line from the higher charge's minimum (x = 0) to the lower's (x = 1). A charge's relaxation energy is its energy at the other's structure above its own minimum. Its phonon energy is from the cell's curvature along Q about that minimum, and its Huang–Rhys factor counts the phonons in its relaxation. A barrier on the curves is the least classical energy at which the two states meet, with the carrier at its band's edge. Tunnelling or a crossing off the line can make a real activation energy far lower, and a repulsive centre's field adds to it. Marcus's is (released − λ)²/4λ, for the mean relaxation energy λ, where the two are within twofold. A capture is inverted if it releases more than the final charge's relaxation energy. Light's energies are vertical ones, between the level and that band's edge. They're given where they lie in the gap and both charges keep the carrier on the defect, and don't show that it glows. A width is at half height, for a Gaussian. It takes one vibration along the line for all those in the cell, and so is narrower than they would give wherever soft and stiff ones both take part. A cross-section is for direct capture by many phonons alone, into one final structure, and is the coefficient over √(3kT/m), with the density-of-states mass. It leaves out capture through excited or hydrogen-like states, other vibrations, Auger capture and light, so a real one can be far larger. The carrier is taken to be in its band, though many oxides trap holes by themselves. A host's atom between the sites, with an empty site beside it, has sometimes just swung aside by about 1 Å, with its bonds whole. A small v is a vacancy.", "notes_with_values_in_HSE06_unless_they_name_another_method": ["In this host HSE06 traps a hole with no defect, about 0.35 eV from its band's edge. So a defect binds one only by as much as its level is deeper than that.", "Some of these results are doubtful; see the notes after them."], "band_gap_eV": {"HSE06": 5.62, "DD-r²SCAN": 6.33, "HISS": 6.49, "r²SCAN": 4.47}, "level_above_valence_band_eV": {"HSE06": 5.46, "DD-r²SCAN": 5.95, "HISS": 6.31}, "distance_between_the_minima_u½Å": {"HSE06": 4.59, "DD-r²SCAN": 4.75, "HISS": 5.01}, "longest_move_of_an_atom_Å": {"HSE06": 0.45, "DD-r²SCAN": 0.46, "HISS": 0.49}, "part_of_each_relaxation_energy_from_ions_beyond_the_cell_eV": 0.29, "states": [{"charge": -1, "net_spin_μB": 1, "structure_in_HSE06": "One F lies on a 3-fold site of O, with 1 Sc at 2.13 Å, 1 Hf at 2.24 Å, 1 Zr at 2.34 Å and 6 O at 2.52 to 2.83 Å. One Sc lies on a 7-fold site of Hf, with 6 O at 2.11 to 2.34 Å and 1 F at 2.13 Å. Those two atoms are 2.13 Å apart.", "relaxation_energy_eV": {"HSE06": 1.21, "DD-r²SCAN": 1.27, "HISS": 1.39}, "phonon_energy_meV": {"HSE06": 20, "DD-r²SCAN": 20, "HISS": 21}, "Huang_Rhys_factor": {"HSE06": 50.0, "DD-r²SCAN": 53.0, "HISS": 56.0}}, {"charge": -2, "net_spin_μB": 0, "structure_in_HSE06": "One F lies on a 3-fold site of O, with 1 Sc at 2.12 Å, 1 Hf at 2.23 Å, 1 Zr at 2.39 Å and 7 O at 2.52 to 2.89 Å. One Sc lies on a 7-fold site of Hf, with 6 O at 2.11 to 2.35 Å and 1 F at 2.12 Å. Those two atoms are 2.12 Å apart. Of the host's other atoms, these have drawn together: O–Zr from 3.23 to 2.45 Å.", "relaxation_is_a_rough_one_from_an_extended_curve_in": "HSE06", "relaxation_energy_eV": {"HSE06": 0.8, "DD-r²SCAN": 0.82, "HISS": 0.99}, "phonon_energy_meV": {"HSE06": 22, "DD-r²SCAN": 23, "HISS": 24}, "Huang_Rhys_factor": {"HSE06": 27.0, "DD-r²SCAN": 27.0, "HISS": 32.0}}], "electron_capture": {"reaction": "F_O–Sc_Hf(-1) + e⁻ → F_O–Sc_Hf(-2)", "centre": "repulsive", "energy_released_eV": {"HSE06": 0.15, "DD-r²SCAN": 0.38, "HISS": 0.18}, "Marcus's_barrier_eV": {"HSE06": 0.18, "DD-r²SCAN": 0.1, "HISS": 0.21}, "absorbed_light_that_frees_the_carrier_eV": {"HSE06": 1.36, "DD-r²SCAN": 1.65, "HISS": 1.57}, "direct_multiphonon_cross_section_at_300_K_cm²": {"HSE06": 5.7e-19, "DD-r²SCAN": 1.8e-17, "HISS": 2.4e-20}, "its_range_among_the_hybrids_in_decades": 2.9, "in_HSE06": {"coupling_eV_per_u½Å": 0.026, "coupling_taken_at": "F_O–Sc_Hf(-2)", "Sommerfeld_factor_at_300_K": 0.015, "coefficient_at_300_K_cm³_per_s": 4.9e-12, "cross_section_cm²": {"150 K": 1.7e-21, "450 K": 6e-18}, "its_activation_energy_near_300_K_eV": 0.17}}, "hole_capture": {"reaction": "F_O–Sc_Hf(-2) + h⁺ → F_O–Sc_Hf(-1)", "centre": "attractive", "energy_released_eV": {"HSE06": 5.46, "DD-r²SCAN": 5.95, "HISS": 6.31}, "barrier_on_the_curves_eV": {"HSE06": "over 2.5", "DD-r²SCAN": "over 2.5", "HISS": "over 2.5"}, "Marcus's_barrier_eV": {"HSE06": "over 2.5", "DD-r²SCAN": "over 2.5", "HISS": "over 2.5"}, "emitted_light_eV": {"HSE06": 4.26, "DD-r²SCAN": 4.68, "HISS": 4.93}, "its_width_at_0_K_eV": {"HSE06": 0.48, "DD-r²SCAN": 0.48, "HISS": 0.49}, "doubts_on_the_cross_section": "In HSE06 the capture releases over three times its relaxation energy, where one vibration gives far too little, and other routes usually take over. An attractive centre often captures much faster through its hydrogen-like states.", "direct_multiphonon_cross_section_at_300_K_cm²": {"HSE06": "under 1e-24", "DD-r²SCAN": "under 1e-24", "HISS": "under 1e-24"}, "in_HSE06": {"coupling_eV_per_u½Å": 0.014, "coupling_taken_at": "F_O–Sc_Hf(-2)", "Sommerfeld_factor_at_300_K": 18.0}}, "agreement_between_methods": {"the_level_lies": {"in the gap's upper half": "HSE06, DD-r²SCAN and HISS"}, "the_lower_barrier_on_the_curves_is": {"the electron's": "HSE06, DD-r²SCAN and HISS"}, "the_electron's_capture_is": {"not inverted": "HSE06, DD-r²SCAN and HISS"}, "the_hole's_capture_is": {"inverted": "HSE06, DD-r²SCAN and HISS"}, "range_of_λ_among_the_hybrids_as_percent_of_its_mean": 17}, "atoms_in_HSE06": {"orbital_that_takes_the_carrier": "By Löwdin's projections at x = 0.5 and one k-point, which can make like atoms differ, it has 34% on Zr1 (mostly d), 19% on Hf3 (mostly d) and 7% on Hf4 (mostly d), and 18% on the half of the atoms that is furthest from the defect.", "bonds_and_near_distances_that_change_most_Å_from_-1_to_-2": ["O11–Zr3 3.039 → 2.446", "O10–Hf3 2.320 → 2.549", "Hf2–O13 2.294 → 2.454", "Zr3–O14 2.151 → 2.269", "O12–Hf2 2.128 → 2.212", "Zr3–O15 2.303 → 2.377"], "columns": "atom | place at x = 0, in Å from the defect's middle | move to x = 1, in Å | moments at x = 0 and 1, in μB | Bader charges likewise", "nearest_atoms": ["F1 | -0.49 0.86 -0.38 | 0.02 0.01 0.03 | 0.01 0.00 | -0.83 -0.83", "Sc1 | 0.49 -0.86 0.38 | 0.00 0.00 -0.01 | 0.00 0.00 | 2.19 2.19", "O1 | -0.97 -1.78 1.59 | -0.01 0.01 -0.01 | 0.00 0.00 | -1.38 -1.38", "O2 | 1.68 -2.14 1.59 | 0.00 0.00 -0.03 | 0.00 0.00 | -1.38 -1.38", "O3 | 1.50 -2.17 -0.96 | 0.00 0.00 -0.02 | 0.00 0.00 | -1.39 -1.39", "O4 | 0.96 0.24 2.16 | 0.00 0.00 -0.01 | 0.00 0.00 | -1.36 -1.36", "O5 | 2.12 0.27 -0.43 | 0.03 -0.03 0.03 | 0.00 0.00 | -1.37 -1.37", "Hf1 | -2.29 1.98 0.35 | 0.01 0.00 -0.01 | 0.00 0.00 | 2.78 2.78", "Zr1 | 0.09 1.99 -2.35 | -0.01 -0.02 -0.07 | 0.49 0.00 | 2.39 2.20", "O6 | -1.19 -1.78 -0.97 | -0.01 -0.01 0.00 | 0.00 0.00 | -1.38 -1.38", "O7 | -1.19 3.23 -0.93 | 0.00 -0.01 -0.01 | 0.01 0.00 | -1.39 -1.39", "O8 | -3.08 0.27 -0.41 | 0.00 -0.02 0.04 | 0.00 0.00 | -1.38 -1.38", "O9 | -1.69 0.93 2.10 | -0.01 0.00 0.01 | 0.00 0.00 | -1.37 -1.37", "Zr2 | -2.55 -0.77 -2.22 | -0.03 -0.02 0.03 | 0.03 0.00 | 2.72 2.71", "O10 | 1.45 -2.11 4.13 | -0.04 0.04 -0.06 | 0.00 0.00 | -1.39 -1.38", "Hf2 | 5.67 -5.81 5.38 | -0.02 0.13 0.06 | 0.01 0.00 | 2.77 2.69", "Hf3 | 3.09 -3.12 5.43 | 0.15 -0.04 0.06 | 0.10 0.00 | 2.72 2.42", "O11 | 4.73 -4.22 4.54 | -0.21 -0.23 -0.32 | 0.03 0.00 | -1.39 -1.41", "Hf4 | 0.42 4.28 -4.78 | -0.01 -0.07 -0.01 | 0.04 0.00 | 2.76 2.72", "Zr3 | 2.72 -5.78 2.87 | 0.08 0.10 0.11 | 0.01 0.00 | 2.74 2.73", "O12 | 6.71 -7.17 4.11 | -0.03 0.05 0.00 | 0.00 0.00 | -1.39 -1.40", "O13 | 4.07 -6.84 4.12 | -0.05 -0.10 0.00 | 0.00 0.00 | -1.39 -1.37", "O14 | 1.69 -7.16 1.59 | 0.03 0.03 0.03 | 0.00 0.00 | -1.39 -1.40", "O15 | 4.31 -6.82 1.58 | 0.04 0.00 0.01 | 0.00 0.00 | -1.39 -1.39"], "about_those_places": "The cell is periodic, and some of these atoms lie nearer to each other, or to the defect's middle, by their images in the next cell than by these places."}, "curves_in_HSE06": {"columns": "x | Q in u½Å | the cell's energy in eV above its own minimum, of F_O–Sc_Hf(-1) | of F_O–Sc_Hf(-2). Brackets mark a point that the curve leaves out, as one charge's electrons are changing their state there or before it, and a dash one that wasn't obtained.", "points": ["-1.40 | -6.43 | 2.658 | –", "-1.07 | -4.92 | 1.426 | –", "-0.73 | -3.37 | 0.626 | (0.962)", "-0.39 | -1.81 | 0.166 | (0.619)", "0.00 | 0.00 | 0.000 | (0.442)", "0.25 | 1.15 | 0.058 | 0.328", "0.50 | 2.30 | 0.226 | 0.190", "0.75 | 3.45 | 0.505 | 0.060", "1.00 | 4.59 | 0.921 | 0.000", "1.40 | 6.45 | 2.008 | 0.257", "1.60 | 7.33 | 2.784 | 0.634", "1.84 | 8.43 | 4.091 | 1.447", "2.06 | 9.44 | 5.754 | 2.662"]}, "host_crystal": {"primitive_cell_Å": ["0.0000 5.0511 0.0000", "-0.0077 0.0000 5.0781", "5.2654 0.0000 -0.0080"], "supercell_matrix": [[-2, 1, -1], [1, -2, -1], [-1, -2, 1]], "nearest_image_Å": 12.5, "means_over_directions_in_r²SCAN": {"optical_permittivity": 4.88, "static_permittivity": 23.6, "mean_longitudinal_optical_phonon_meV": 83}, "masses_of_one_band_and_valley_in_HSE06": {"electron": {"density_of_states": 1.8, "harmonic_mean": 1.8}, "hole": {"density_of_states": 2.5, "harmonic_mean": 1.7}}}, "notes_on_the_results": {"notes_with_values_in_HSE06_unless_they_name_another_method": ["F_O–Sc_Hf(-1) is never the lowest charge (a negative U), by at least 0.00 eV: 0 and -2 are equal at 5.46 eV from the valence band's edge.", "At the other charge's structure F_O–Sc_Hf(-2) has a lower electronic state than the one whose values are given: by 0.29 eV in DD-r²SCAN (net spin 0 μB) and 0.41 eV in HISS (net spin 0 μB).", "When the lowest F_O–Sc_Hf(-2) was given a hole, it relaxed to a state 0.08 eV above the lowest F_O–Sc_Hf(-1), which lies on site 2 of O's 4 kinds (2 Hf and 1 Zr at a mean 2.11 Å in the crystal).", "In r²SCAN a carrier spread over the cell on relaxing, so there are no values.", "With no defect, this host traps electrons in HSE06, and this level is little deeper than that, if at all. "]}, "run_times": ["HSE06 relaxation and search for lower electronic states in our DFT code, 4 runs (144 atoms): 37 to 57 s each on one H100.", "HSE06 in our DFT code: both charges' relaxations, the points of both curves, and the searches for lower electronic states (144 atoms): 233 s on one H100.", "HSE06 relaxation of the perfect supercell, and band edges in the primitive cell, in our DFT code (144 atoms): 24 s on one H200.", "HSE06 electron–phonon couplings with the band edges in our DFT code (144 atoms): 59 s on one H100.", "DD-r²SCAN in our DFT code: both charges' relaxations, the points of both curves, and the searches for lower electronic states (144 atoms): 320 s on one H100.", "DD-r²SCAN relaxation of the perfect supercell, and band edges in the primitive cell, in our DFT code (144 atoms): 31 s on one H200.", "HISS in our DFT code: both charges' relaxations, the points of both curves, and the searches for lower electronic states (144 atoms): 354 s on one H100.", "HISS relaxation of the perfect supercell, and band edges in the primitive cell, in our DFT code (144 atoms): 34 s on one H200.", "r²SCAN in our DFT code: both charges' relaxations, the points of both curves, and the searches for lower electronic states (144 atoms): 1,629 s on 32 vCPUs (AMD EPYC 9755).", "r²SCAN relaxation of the perfect supercell, and band edges in the primitive cell, in our DFT code (144 atoms): 30 s on 32 vCPUs (AMD EPYC)."]}